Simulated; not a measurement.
{"formula": "BiInTeO6", "space_group": "P-31c", "property": "orbital make-up of the electronic states", "method": {"name": "r²SCAN, with Löwdin's projections of the states", "program": "our DFT code", "known_error": "In our tests on 61 crystals, our DFT code and VASP agreed within 0.05 eV on a centre and 1 point on a share nine times in ten, but another choice of orbitals often changes a share by 10 to 60% of itself, and typically moves a centre by 0.1 eV, or by 0.3 for an early metal's d and 0.7 for a metal's p."}, "notes": ["Our DFT code projects the states on free atoms' orbitals, made orthogonal by Löwdin's method, and our own script averages over energy, so counts and shares are approximate.", "A shell's centre is the mean energy of the middle 80% of its filled states, over all its element's atoms, and its marks are the means around their 10% and 90% points. Its count includes its share of the bonds, so a formally empty shell has one too.", "What a shell has below the lowest energy that is counted, as in the 2s bands of N, O and F, is left out, so its count can be short.", "Energies are from the valence-band top, and states are counted down to −12 eV, or −17 for Bi 6s, In 5s and Te 5s. A shell may have gaps between its marks, so its centre is a mean and needn't be a level. Weight in a distant band can pull a mark far out, and the centre too.", "The shares of the highest filled and the lowest empty state are means over any states that are degenerate with them. Those within 0.3 eV can differ, since a flatter band nearby can outweigh that state.", "The rest of the states lies in shells that aren't named, such as most elements' outer s, or in no orbital, as between the atoms.", "These states are calculated without spin–orbit coupling, which would split Bi 6p, In 5p and Te 5p.", "The remaining notes are on the crystal's structure and ground state.", "With spin–orbit coupling a gap in r²SCAN is usually too narrow, so it needn't be nearer the real one than the gap without."], "values": {"filled_shells": {"Bi 6s": {"electrons_per_atom": 1.8, "centre_eV": -8.28, "lower_mark_eV": -10.7, "upper_mark_eV": -0.9}, "Bi 6p": {"electrons_per_atom": 1.2, "centre_eV": -4.19, "lower_mark_eV": -6.6, "upper_mark_eV": -2.3}, "In 5s": {"electrons_per_atom": 0.5, "centre_eV": -5.48, "lower_mark_eV": -7.2, "upper_mark_eV": -4.3}, "In 5p": {"electrons_per_atom": 0.7, "centre_eV": -3.85, "lower_mark_eV": -6.2, "upper_mark_eV": -2.1}, "Te 5s": {"electrons_per_atom": 0.7, "centre_eV": -9.83, "lower_mark_eV": -10.9, "upper_mark_eV": -8.2}, "Te 5p": {"electrons_per_atom": 1.3, "centre_eV": -5.64, "lower_mark_eV": -6.3, "upper_mark_eV": -4.1}, "O 2p": {"electrons_per_atom": 5.0, "centre_eV": -2.89, "lower_mark_eV": -6.2, "upper_mark_eV": -1.0}}, "shares_within_0.3_eV_of_the_valence_band_top_percent": {"O 2p": 79, "Bi 6s": 16, "Bi 6p": 1, "the rest": 3}, "shares_within_0.3_eV_of_the_conduction_band_bottom_percent": {"Bi 6p": 29, "O 2p": 29, "Te 5s": 16, "In 5s": 9, "the rest": 16}, "shares_of_the_highest_filled_state_percent": {"O 2p": 80, "Bi 6s": 17, "the rest": 3}, "shares_of_the_lowest_empty_state_percent": {"Bi 6p": 31, "O 2p": 27, "Te 5s": 16, "In 5s": 10, "the rest": 17}}, "structure": {"cell": {"a": 5.42, "c": 9.764}, "sites": [["Bi", "2b", 0, 0, 0], ["In", "2c", "1/3", "2/3", 0.25], ["Te", "2d", "2/3", "1/3", 0.25], ["O", "12i", 0.0312, 0.378, 0.6386]], "relaxed_in": "r²SCAN", "starting_structure": "a calculated one from the Alexandria database"}, "ground_state": {"method": "r²SCAN", "program": "our DFT code", "energy_above_hull_meV_per_atom": 22, "magnetic_order": "none"}, "notes_on_the_results": {"notes": ["The remaining notes are on the crystal's structure and ground state.", "Without spin–orbit coupling, a wide gap in r²SCAN of an oxide of Bi is typically within about 10% of the measured edge of absorption."]}, "run_times": {"this_property": ["Our DFT code, r²SCAN single point with density of states (18 atoms, 108 k-points, 864-point k-mesh for the density of states): 15 s on 16 vCPUs (AMD EPYC)."]}}